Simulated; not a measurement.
{"formula": "WCuAl2", "space_group": "Cmmm", "property": "orbital make-up of the electronic states", "method": {"name": "r²SCAN, with Löwdin's projections of the states", "program": "our DFT code", "known_error": "In our tests on 61 crystals, our DFT code and VASP agreed within 0.05 eV on a centre and 1 point on a share nine times in ten, but another choice of orbitals often changes a share by 10 to 60% of itself, and typically moves a centre by 0.1 eV, or by 0.3 for an early metal's d and 0.7 for a metal's p."}, "notes": ["Our DFT code projects the states on free atoms' orbitals, made orthogonal by Löwdin's method, and our own script averages over energy, so counts and shares are approximate.", "A shell's centre is the mean energy of the middle 80% of its filled states, over all its element's atoms, and its marks are the means around their 10% and 90% points. Its count includes its share of the bonds, so a formally empty shell has one too.", "Energies are from the Fermi level, and states are counted down to −12 eV, or −17 for W 5d and Al 3p. A shell may have gaps between its marks, so its centre is a mean and needn't be a level. Weight in a distant band can pull a mark far out, and the centre too.", "Densities of states are of both spins, and are converged to about 5%, except beside narrow peaks and in dips. Those at the Fermi level are averaged over about 0.1 eV, so beside a steep edge they take in its tail.", "The rest of the states lies in shells that aren't named, such as most elements' outer s, or in no orbital, as between the atoms. Most metals' empty p shells aren't projected on, so their neighbours' counts and shares take in part of that weight.", "These states are calculated without spin–orbit coupling, which would split W 5d."], "values": {"filled_shells": {"W 5d": {"electrons_per_atom": 5.3, "centre_eV": -2.66, "lower_mark_eV": -5.6, "upper_mark_eV": -0.6}, "Cu 3d": {"electrons_per_atom": 9.7, "centre_eV": -3.68, "lower_mark_eV": -4.7, "upper_mark_eV": -2.3}, "Al 3p": {"electrons_per_atom": 2.3, "centre_eV": -4.3, "lower_mark_eV": -8.2, "upper_mark_eV": -1.4}}, "states_at_the_fermi_level_per_eV_per_atom": 0.36, "mean_states_per_eV_per_atom_in_ranges_from_the_fermi_level": {"−1.5 to 0 eV": 0.35, "−0.3 to 0 eV": 0.37, "0 to 0.3 eV": 0.34, "0 to 1.5 eV": 0.41}, "shares_at_the_fermi_level_percent": {"W 5d": 58, "Al 3p": 23, "Cu 3d": 4, "the rest": 15}, "states_at_the_fermi_level_per_eV_per_atom_of_its_element": {"W 5d": 0.84, "Cu 3d": 0.059, "Al 3p": 0.16}}, "structure": {"cell": {"a": 5.586, "b": 7.464, "c": 2.756}, "sites": [["W", "2a", 0, 0, 0], ["Cu", "2b", 0.5, 0, 0], ["Al", "4f", 0.25, 0.25, 0.5]], "relaxed_in": "r²SCAN", "starting_structure": "a calculated one from the Alexandria database"}, "ground_state": {"method": "r²SCAN", "program": "our DFT code", "energy_above_hull_meV_per_atom": 111, "magnetic_order": "none"}, "notes_on_the_results": {"notes": ["Within 1.5 eV of the Fermi level the density of states, per eV and atom and averaged over about 0.1 eV, is highest (0.64) at −1.40 eV. Within 1.5 eV of the Fermi level it is lowest (0.13) at −0.85 eV."]}, "run_times": {"this_property": ["Our DFT code, r²SCAN single point with density of states (4 atoms, 832 k-points, 5,400-point k-mesh for the density of states): 51 s on 4 vCPUs (Intel Xeon)."]}}